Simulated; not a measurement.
{"formula": "Pb5Te4Se", "space_group": "I4/mmm", "property": "orbital make-up of the electronic states", "method": {"name": "r²SCAN+rVV10, with Löwdin's projections of the states", "program": "our DFT code", "known_error": "In our tests on 61 crystals, our DFT code and VASP agreed within 0.05 eV on a centre and 1 point on a share nine times in ten, but another choice of orbitals often changes a share by 10 to 60% of itself, and typically moves a centre by 0.1 eV, or by 0.3 for an early metal's d and 0.7 for a metal's p."}, "notes": ["Our DFT code projects the states on free atoms' orbitals, made orthogonal by Löwdin's method, and our own script averages over energy, so counts and shares are approximate.", "A shell's centre is the mean energy of the middle 80% of its filled states, over all its element's atoms, and its marks are the means around their 10% and 90% points. Its count includes its share of the bonds, so a formally empty shell has one too.", "Energies are from the valence-band top, and states are counted down to −17 eV. A shell may have gaps between its marks, so its centre is a mean and needn't be a level. Weight in a distant band can pull a mark far out, and the centre too.", "The shares of the highest filled and the lowest empty state are means over any states that are degenerate with them. Those within 0.3 eV can differ, since a flatter band nearby can outweigh that state.", "The rest of the states lies in shells that aren't named, such as most elements' outer s, or in no orbital, as between the atoms.", "These states are calculated without spin–orbit coupling, which would split Pb 6p, Se 4p and Te 5p, and could mix or swap the make-up of the band edges.", "The remaining notes are on the crystal's structure and ground state.", "Without spin–orbit coupling, the gap in r²SCAN+rVV10 of a compound of Pb, Bi or Po can be far wider than the real one, as it is in PbTe and Bi₂Te₃.", "With spin–orbit coupling a gap in r²SCAN+rVV10 is usually too narrow, so it needn't be nearer the real one than the gap without."], "structure": {"cell": {"a": 4.547, "c": 32.092}, "sites": [["Pb", "2a", 0, 0, 0], ["Pb", "4e", 0, 0, 0.2013], ["Pb", "4e", 0, 0, 0.4045], ["Te", "4e", 0, 0, 0.0998], ["Te", "4e", 0, 0, 0.3019], ["Se", "2b", 0, 0, 0.5]], "relaxed_in": "r²SCAN+rVV10", "starting_structure": "a calculated one from the Materials Project"}, "values": {"filled_shells": {"Pb 6s": {"electrons_per_atom": 1.9, "centre_eV": -7.64, "lower_mark_eV": -9.9, "upper_mark_eV": -2.2}, "Pb 6p": {"electrons_per_atom": 1.8, "centre_eV": null, "lower_mark_eV": null, "upper_mark_eV": -1.3}, "Te 5s": {"electrons_per_atom": 1.8, "centre_eV": -10.76, "lower_mark_eV": -11.7, "upper_mark_eV": -7.3}, "Te 5p": {"electrons_per_atom": 4.4, "centre_eV": -2.11, "lower_mark_eV": -5.3, "upper_mark_eV": -0.6}, "Se 4p": {"electrons_per_atom": 4.6, "centre_eV": -2.33, "lower_mark_eV": -4.8, "upper_mark_eV": -1.1}}, "shares_within_0.3_eV_of_the_valence_band_top_percent": {"Te 5p": 68, "Pb 6s": 20, "Pb 6p": 6, "Se 4p": 3, "Te 5s": 1, "the rest": 2}, "shares_within_0.3_eV_of_the_conduction_band_bottom_percent": {"Pb 6p": 73, "Te 5p": 6, "Te 5s": 5, "Se 4p": 3, "Pb 6s": 1, "the rest": 13}, "shares_of_the_highest_filled_state_percent": {"Te 5p": 63, "Pb 6s": 27, "Se 4p": 7, "Pb 6p": 1, "the rest": 2}, "shares_of_the_lowest_empty_state_percent": {"Pb 6p": 75, "Te 5s": 7, "Te 5p": 4, "the rest": 13}}, "ground_state": {"method": "r²SCAN+rVV10", "program": "our DFT code", "energy_above_hull_meV_per_atom": 15, "magnetic_order": "none"}, "notes_on_the_results": {"notes": ["Part of Pb 6p lies far down, among the s bands, which pull its lower mark down to −10.5 eV, and can pull its centre too, which comes out at −3.45 eV, so neither is given as a value."]}, "run_times": {"this_property": ["Our DFT code, r²SCAN+rVV10 single point with density of states (10 atoms, 7×7×7 k-mesh, 12×12×12 k-mesh for the density of states): 43 s on 16 vCPUs (Intel Xeon)."]}}